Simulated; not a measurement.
{"formula": "KBC9N3F5", "space_group": "P2_1/c", "property": "effective masses", "method": {"name": "r²SCAN without spin–orbit coupling or phonons, as the bare bands' conductivity masses, averaged over each edge's carriers at 300 K", "program": "The DFT code and BoltzTraP2 26.3.1", "known_error": "We have no test on bands as narrow as its holes', whose masses depend strongly on the functional, and whose real carriers often hop as small polarons, while in our tests the electrons' masses of 12 semiconductors were 8% off HSE06's."}, "notes": ["A carrier's mass is the harmonic mean over directions.", "The distance to the next band is the least at one k-point, among the states within 0.1 eV of the edge.", "A density-of-states mass gives the effective density of states at 300 K, and can lie under the conductivity mass where a band isn't parabolic.", "Values are capped at 50 mₑ. A heavier mass is only rough, and the interpolation's noise can make it far too light.", "Coordinates of k are in the reciprocal axes of the conventional cell.", "The remaining notes are on the crystal's structure and ground state.", "The gap in r²SCAN is typically 20 to 30% too narrow, by our tests."], "structure": {"cell": {"a": 11.896, "b": 12.887, "c": 7.586, "beta": 104.49}, "sites": [["K", "4e", 0.0702, 0.1613, 0.0228], ["B", "4e", 0.2012, 0.5491, 0.0796], ["C", "4e", 0.1192, 0.6269, 0.1529], ["C", "4e", 0.1525, 0.543, 0.8649], ["C", "4e", 0.1812, 0.0633, 0.6544], ["C", "4e", 0.3357, 0.5847, 0.1508], ["C", "4e", 0.3833, 0.5947, 0.3371], ["C", "4e", 0.4108, 0.6044, 0.0409], ["C", "4e", 0.4296, 0.1387, 0.2023], ["C", "4e", 0.4733, 0.1302, 0.3887], ["C", "4e", 0.498, 0.622, 0.4123], ["N", "4e", 0.0596, 0.6825, 0.2072], ["N", "4e", 0.11, 0.5349, 0.7112], ["N", "4e", 0.1635, 0.1446, 0.7053], ["F", "4e", 0.3184, 0.1625, 0.1338], ["F", "4e", 0.3171, 0.5754, 0.4528], ["F", "4e", 0.3744, 0.5977, 0.8595], ["F", "4e", 0.4033, 0.1462, 0.4986], ["F", "4e", 0.4605, 0.1305, 0.908]], "relaxed_in": "r²SCAN", "starting_structure": "a measured one from the Crystallography Open Database"}, "values": {"electron_mass_mₑ": 1.4, "electron_masses_by_direction_mₑ": {"along c": 0.92, "along b": 1.2, "normal to the bc plane": 4.9}, "electron_density_of_states_mass_mₑ": 1.4, "effective_density_of_conduction_states_at_300_K_per_cm3": 4.2e+19, "conduction_bottom_at": "Γ", "distance_to_the_next_conduction_band_eV": 0.07, "hole_mass_mₑ": "over 50", "hole_masses_by_direction_mₑ": {"along b": "over 50", "along c": "over 50", "normal to the bc plane": "over 50"}, "hole_density_of_states_mass_mₑ": 18, "effective_density_of_valence_states_at_300_K_per_cm3": 1.9e+21, "valence_top_at": "zone-boundary point k = (0.5, 0, 0)", "distance_to_the_next_valence_band_eV": 0.0}, "ground_state": {"method": "r²SCAN", "program": "dft", "energy_above_hull_meV_per_atom": 623, "magnetic_order": "none"}, "notes_on_the_results": {"notes": ["The valence band comes within 0.02 eV of its top at Γ too.", "Holes, whose edge lies at the zone-boundary point k = (0.5, 0, 0): 59 mₑ along b, 93 along c and over 6900 normal to the bc plane, with a harmonic mean of 110. Their band comes within 0.02 eV of that edge at Γ, where the gap counts as direct. Their density-of-states mass, with all bands and valleys, is 17.9 mₑ. At the edge's own wavevector, the next band lies 0.04 eV lower. Among the states within 0.1 eV of the edge, that vertical distance falls to zero."]}, "run_times": {"this_property": ["r²SCAN single point with band energies, 6 runs (76 atoms, 12 k-points): from 10 s (bands at 1 k-point) to 3.0 min (bands at 183 k-points) on 16 vCPUs (AMD EPYC), summing to 10 min.", "BoltzTraP2, band interpolation and Boltzmann transport (76 atoms, 15 bands, 272 irreducible k-points): 3 s on 4 vCPUs (AMD EPYC).", "Together these used 2.7 vCPU-hours."]}}